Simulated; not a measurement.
{"formula": "Li2SrPbBr6", "space_group": "R3", "property": "band gap", "method": {"name": "HSE06, without phonons or spin–orbit coupling, but for the values that name the coupling", "program": "dft", "known_error": "In our tests on ten halides of Tl or Pb, HSE06 without spin–orbit coupling missed the measured gap by 0.3 eV on average, either way."}, "notes": ["HSE06's band edges were sought on its k-mesh, at points where the ground state's bands lie at or near their edges, and where its own levels pointed to a narrower gap. So a place that symmetry doesn't fix is usually taken from those bands, and is only rough.", "The change that spin–orbit coupling makes to the gap is from HSE06 made self-consistent with it.", "In our tests on five halides of Tl or Pb, HSE06's gap with the coupling was 0.4 to 1.0 eV narrower than the measured one.", "Coordinates of k are in the reciprocal axes of the conventional cell."], "values": {"band_gap_eV": 4.37, "gap_type": "indirect", "valence_top_at": "near k = (0.23, −0.05, 0.07)", "conduction_bottom_at": "zone-boundary point k = (0, 0, 1.5)", "least_direct_gap_eV": 4.52, "least_direct_gap_at": "zone-boundary point k = (0, 0, 1.5)", "band_gap_with_spin_orbit_eV": 3.77, "least_direct_gap_with_spin_orbit_eV": 3.95}, "structure": {"cell": {"a": 7.269, "c": 18.911}, "sites": [["Li", "3a", 0, 0, 0], ["Li", "3a", 0, 0, 0.4958], ["Sr", "3a", 0, 0, 0.2034], ["Pb", "3a", 0, 0, 0.7004], ["Br", "9b", 0.0057, 0.3952, 0.2575], ["Br", "9b", 0.0046, 0.6103, 0.7566]], "relaxed_in": "r²SCAN+rVV10", "starting_structure": "a calculated one from the Alexandria database"}, "ground_state": {"method": "r²SCAN+rVV10", "program": "dft", "energy_above_hull_meV_per_atom": 39, "band_gap_eV": 3.8, "band_gap_with_spin_orbit_eV": 3.21, "magnetic_order": "none"}, "run_times": {"this_property": ["HSE06 single point with band energies, 2 runs (10 atoms, bands at 4 k-points): 31 s (16 k-points) and 39 s (25 k-points) on 16 vCPUs (Intel Xeon).", "HSE06+SOC single point with band energies (10 atoms, 16 k-points, bands at 4 k-points): 3.4 min on 16 vCPUs (Intel Xeon).", "Together these used 73 vCPU-minutes."]}}